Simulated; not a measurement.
{"material": "amorphous SiO₂/largely crystalline HfO₂ with an oxide layer of 50% Mg and 50% W", "family": "dipole layers between amorphous silica and largely crystalline hafnia", "design": {"dopant": "Mg", "codopant": "W", "share": 50}, "added_cations_1e14_per_cm2": {"Mg": 3.63, "W": 3.63}, "method": "Learned potentials made this structure. NEP89 quenched the two films, and PET-MAD relaxed them, and then, with every mass set to 25 u, melted the middle of the stack at 5000 K, held it at 3200 K for 4.5 ps, cooled it to 1400 K in 9 ps and then to 100 K, and relaxed it. r²SCAN at 500 eV (PAW, Γ point, dipole correction) then relaxed it for up to 12 steps, towards 0.12 eV/Å. Atoms tagged 0 stayed where the potentials put them, and those tagged 2 moved as one body. The undoped stacks' and crystalline oxides' values were calculated beforehand in the DFT code, with the same PAW files. A threshold shift is the vacuum step of a blank, which is the same stack with a layer of HfO₂, less this stack's.", "check_against_measurements": "This method missed its check: for six elements, differences between mean shifts were 0.32 V off, where 0.25 was allowed and predicting no change gives 0.44. That supports a large change's direction, and not its size. The other quantities are unchecked. No measured shift was compared for W.", "limits": "There is no silicon channel, gate metal or fixed charge, and the layer was put at the interface by hand. The potentials have no explicit long-range electrostatics. PET-MAD's energies favour large dipoles more than r²SCAN's do, so it probably exaggerates differences between layers. The slab's free faces can set its gap. The melt's height is fixed by an assumed volume for each oxide, which the added thickness mostly repeats.", "note": "This is one small glass. Its step scatters from glass to glass by 0.6 to 1.2 V, depending on the layer, so only the mean of many is a prediction. A state's shares are as the DFT code divides it among the atoms, and another division would give other shares.", "zero_of_the_shifts": "The blank only adds HfO₂ to HfO₂, which should shift nothing, yet its vacuum step lies 0.26 ± 0.05 V from that of the stack with no layer, for an unknown cause. So the zero of these shifts is unsure by about that much, and those from the blank were mostly more negative than the measured ones. This layer's mean shift is negative from the blank and positive from the stack with no layer, so the calculation doesn't show which way it moves a threshold.", "threshold_shift_of_all_cells_V": {"mean": -0.218, "standard_error": 0.084, "cells": 128, "mean_from_the_stack_with_no_layer": 0.047}, "r2SCAN": {"vacuum_step_hafnia_less_silica_eV": -2.229, "slab_gap_eV": 1.994, "highest_filled_state_shares": {"O": 0.93, "Si": 0.05, "Hf": 0.0, "W": 0.0, "Mg": 0.02}, "lowest_empty_state_shares": {"O": 0.39, "Si": 0.01, "Hf": 0.02, "W": 0.57, "Mg": 0.01}, "threshold_shift_V": 0.305, "largest_force_left_eV_per_angstrom": 0.148, "dopants": {"Mg": {"effective_coordination_number": 4.06, "oxygen_bond_angstrom": 2.002, "share_of_its_oxygens_on_Si": 0.28, "share_of_its_oxygens_on_Hf": 0.61}, "W": {"effective_coordination_number": 4.76, "oxygen_bond_angstrom": 1.849, "share_of_its_oxygens_on_Si": 0.11, "share_of_its_oxygens_on_Hf": 0.68}}, "Si_O_Si_bridges": 46, "oxygens_on_one_Si": 5, "O_O_bonds": 0}, "structure_from_the_learned_potentials": {"cell_angstrom": [10.5, 10.5, 29.0], "elements": "O O O O O Si O Si O O O O Si O Si O Si O Si O O O O Si O Si Si Si O Si O O O Si O Si Si O Si Si O O Si O O Si O Si O O O O O O O Si Si O O O O Si O O O O O O Si O O Si O O O O Hf O Hf Hf Hf Hf O O O O O O O Hf O O O O O O Hf O Hf Hf O O O O O O Hf O O O O Hf O Hf O O O Hf O Hf O O O O Hf O O O O O Hf Hf Hf O O Hf Hf O O Hf O Hf Hf Hf W O Mg O Mg O W O O O O O O O W O Mg O O W Mg O O O", "tags": "111010001010100110011111111010010001111111010010001100111010000001000010112111222221212221211121221211112122112121212222221122122212111112112112111111111111111111111111", "positions_angstrom": [[5.524, 2.744, 12.318], [2.3, 7.878, 9.84], [5.368, 6.812, 10.731], [7.817, 4.798, 7.844], [1.28, 4.547, 11.202], [1.522, 1.25, 6.094], [5.402, 3.393, 7.587], [4.64, 0.647, 6.225], [6.28, 10.141, 13.199], [2.52, 8.545, 5.274], [3.578, 4.335, 9.613], [1.077, 5.396, 6.574], [4.776, 10.445, 9.223], [9.558, 6.74, 7.806], [8.636, 4.002, 6.688], [9.554, 1.207, 9.47], [2.354, 8.099, 11.458], [3.071, 0.876, 5.98], [10.462, 2.067, 8.447], [3.344, 9.296, 11.925], [0.858, 8.399, 12.058], [5.686, 9.08, 9.32], [3.87, 9.348, 14.689], [10.134, 4.474, 11.333], [9.61, 2.903, 11.487], [10.481, 9.549, 12.801], [4.482, 9.574, 13.156], [1.106, 8.886, 5.991], [7.488, 6.918, 9.268], [4.436, 5.568, 5.592], [0.708, 10.421, 5.531], [1.018, 2.921, 9.411], [4.964, 9.688, 5.591], [10.241, 6.297, 6.386], [1.336, 2.779, 5.488], [7.576, 9.779, 12.269], [4.648, 6.736, 12.183], [8.033, 0.696, 11.578], [4.404, 1.8, 11.712], [9.457, 1.347, 11.12], [3.027, 6.735, 12.052], [9.423, 5.108, 9.971], [2.011, 4.146, 6.12], [0.064, 0.425, 11.928], [1.316, 8.785, 7.618], [4.153, 4.334, 8.072], [2.976, 2.438, 11.23], [5.995, 3.208, 6.063], [0.04, 7.7, 5.608], [4.352, 5.691, 7.213], [7.014, 6.269, 14.581], [1.682, 7.876, 16.121], [7.597, 3.036, 5.957], [9.241, 5.176, 5.719], [3.172, 10.156, 9.17], [2.23, 3.559, 10.307], [6.454, 7.848, 10.083], [9.753, 3.099, 7.429], [7.298, 8.604, 11.225], [5.626, 4.54, 5.198], [3.855, 8.33, 7.512], [4.02, 8.399, 5.883], [4.667, 7.1, 5.146], [5.421, 1.825, 5.459], [1.115, 1.322, 7.639], [5.034, 0.912, 10.471], [2.792, 3.655, 7.474], [5.012, 0.698, 7.809], [2.661, 8.774, 8.535], [3.067, 4.83, 5.078], [5.063, 5.41, 13.077], [8.626, 5.834, 8.774], [1.551, 0.049, 16.581], [5.709, 0.92, 20.211], [2.242, 1.99, 23.92], [3.634, 6.693, 18.12], [3.938, 7.636, 19.87], [5.656, 6.199, 20.218], [7.492, 8.388, 23.493], [2.24, 5.801, 22.398], [0.491, 8.389, 23.496], [0.492, 3.137, 23.495], [7.492, 6.914, 22.105], [9.2, 1.295, 20.359], [0.491, 9.639, 21.911], [5.844, 8.349, 16.52], [0.492, 1.666, 22.106], [5.742, 7.242, 23.919], [0.492, 4.389, 21.913], [4.036, 2.415, 20.051], [9.239, 9.682, 23.867], [4.11, 3.973, 17.727], [2.255, 6.223, 20.273], [0.484, 6.114, 18.374], [9.24, 1.99, 23.919], [9.709, 3.85, 19.545], [3.992, 8.387, 23.497], [7.49, 1.665, 22.105], [3.773, 8.175, 16.206], [5.741, 5.801, 22.397], [7.364, 0.75, 18.085], [2.266, 8.759, 19.95], [5.797, 3.363, 19.716], [7.764, 5.963, 18.48], [2.241, 7.241, 23.922], [7.675, 8.515, 18.211], [5.74, 0.552, 22.395], [9.241, 7.24, 23.921], [3.839, 9.381, 17.916], [6.038, 5.594, 16.701], [3.989, 4.387, 21.914], [0.581, 7.538, 19.751], [7.491, 9.638, 21.91], [2.332, 5.076, 18.458], [3.989, 9.637, 21.912], [9.663, 5.26, 12.617], [2.239, 9.682, 23.87], [2.24, 0.552, 22.396], [0.492, 6.915, 22.106], [9.241, 0.553, 22.394], [5.741, 1.992, 23.92], [5.74, 4.433, 23.872], [9.401, 0.198, 16.42], [9.264, 7.145, 20.438], [7.491, 3.137, 23.496], [3.991, 1.665, 22.107], [1.154, 3.994, 17.269], [3.991, 6.914, 22.109], [7.489, 4.388, 21.912], [2.238, 4.432, 23.872], [7.394, 2.042, 19.728], [9.241, 5.802, 22.397], [7.37, 7.391, 19.876], [2.336, 3.552, 19.81], [5.672, 8.694, 19.712], [5.968, 9.727, 18.006], [2.037, 10.368, 18.625], [9.241, 4.431, 23.869], [0.683, 1.448, 18.457], [7.602, 7.032, 16.695], [5.742, 9.683, 23.869], [0.451, 2.468, 20.095], [9.685, 4.516, 17.644], [3.991, 3.137, 23.497], [5.435, 5.347, 14.915], [9.739, 2.81, 16.244], [1.041, 2.066, 16.62], [4.177, 0.769, 13.034], [8.874, 5.717, 14.17], [2.794, 2.253, 15.647], [8.372, 1.632, 16.601], [8.969, 5.578, 16.106], [5.278, 1.002, 16.449], [2.332, 0.979, 20.365], [3.563, 1.553, 18.233], [7.896, 3.084, 17.872], [8.904, 9.212, 13.05], [7.44, 1.733, 15.134], [0.371, 9.106, 16.163], [0.419, 8.984, 18.239], [5.979, 1.589, 13.777], [9.338, 8.134, 16.038], [0.5, 9.625, 14.364], [4.202, 2.419, 16.635], [5.915, 4.932, 18.558], [5.143, 8.003, 13.041], [3.985, 6.306, 15.306], [5.221, 3.527, 15.266]]}, "structure_after_r2SCAN": {"cell_angstrom": [10.5, 10.5, 29.0], "elements": "O O O O O Si O Si O O O O Si O Si O Si O Si O O O O Si O Si Si Si O Si O O O Si O Si Si O Si Si O O Si O O Si O Si O O O O O O O Si Si O O O O Si O O O O O O Si O O Si O O O O Hf O Hf Hf Hf Hf O O O O O O O Hf O O O O O O Hf O Hf Hf O O O O O O Hf O O O O Hf O Hf O O O Hf O Hf O O O O Hf O O O O O Hf Hf Hf O O Hf Hf O O Hf O Hf Hf Hf W O Mg O Mg O W O O O O O O O W O Mg O O W Mg O O O", "tags": "111010001010100110011111111010010001111111010010001100111010000001000010112111222221212221211121221211112122112121212222221122122212111112112112111111111111111111111111", "positions_angstrom": [[5.641, 2.95, 12.061], [2.337, 7.895, 9.859], [5.435, 6.916, 10.671], [7.817, 4.798, 7.844], [1.296, 4.608, 11.176], [1.522, 1.25, 6.094], [5.402, 3.393, 7.587], [4.64, 0.647, 6.225], [6.486, 10.2, 13.242], [2.52, 8.545, 5.274], [3.571, 4.381, 9.603], [1.077, 5.396, 6.574], [4.784, 10.472, 9.211], [9.558, 6.74, 7.806], [8.636, 4.002, 6.688], [9.491, 1.28, 9.476], [2.445, 8.18, 11.461], [3.071, 0.876, 5.98], [10.462, 2.067, 8.447], [3.369, 9.434, 11.91], [0.949, 8.434, 12.08], [5.744, 9.148, 9.308], [4.026, 9.629, 14.6], [10.154, 4.56, 11.334], [9.652, 2.984, 11.546], [10.644, 9.676, 12.727], [4.59, 9.757, 13.069], [1.106, 8.886, 5.991], [7.539, 6.962, 9.259], [4.436, 5.568, 5.592], [0.708, 10.421, 5.531], [1.017, 2.906, 9.436], [4.964, 9.688, 5.591], [10.241, 6.297, 6.386], [1.336, 2.779, 5.488], [7.722, 9.794, 12.289], [4.758, 6.877, 12.129], [8.119, 0.818, 11.734], [4.499, 1.956, 11.593], [9.51, 1.452, 11.111], [3.14, 6.832, 12.07], [9.43, 5.106, 9.956], [2.011, 4.146, 6.12], [0.153, 0.481, 11.771], [1.316, 8.785, 7.618], [4.153, 4.334, 8.072], [3.006, 2.503, 11.218], [5.995, 3.208, 6.063], [0.04, 7.7, 5.608], [4.352, 5.691, 7.213], [7.243, 6.891, 14.445], [1.929, 8.333, 16.041], [7.597, 3.036, 5.957], [9.241, 5.176, 5.719], [3.185, 10.154, 9.176], [2.233, 3.598, 10.292], [6.537, 7.935, 10.045], [9.753, 3.099, 7.429], [7.433, 8.706, 11.161], [5.626, 4.54, 5.198], [3.855, 8.33, 7.512], [4.02, 8.399, 5.883], [4.667, 7.1, 5.146], [5.421, 1.825, 5.459], [1.115, 1.322, 7.639], [5.082, 1.004, 10.385], [2.792, 3.655, 7.474], [5.012, 0.698, 7.809], [2.661, 8.774, 8.535], [3.067, 4.83, 5.078], [5.327, 5.628, 13.032], [8.626, 5.834, 8.774], [1.846, 0.551, 16.382], [6.036, 1.426, 19.924], [2.546, 2.556, 23.698], [3.913, 7.189, 17.938], [4.222, 8.216, 19.667], [5.967, 6.735, 20.008], [7.796, 8.954, 23.271], [2.544, 6.368, 22.176], [0.795, 8.955, 23.274], [0.796, 3.703, 23.273], [7.796, 7.481, 21.883], [9.509, 1.786, 20.143], [0.795, 10.205, 21.689], [6.1, 8.867, 16.432], [0.796, 2.232, 21.884], [6.047, 7.809, 23.697], [0.796, 4.955, 21.691], [4.342, 2.981, 19.778], [9.543, 10.248, 23.645], [4.433, 4.392, 17.69], [2.564, 6.767, 20.068], [0.76, 6.614, 18.227], [9.544, 2.556, 23.697], [9.916, 4.312, 19.297], [4.296, 8.954, 23.275], [7.794, 2.231, 21.883], [4.05, 8.566, 16.178], [6.045, 6.367, 22.175], [7.722, 1.28, 17.852], [2.536, 9.307, 19.793], [6.156, 3.885, 19.61], [8.114, 6.522, 18.306], [2.545, 7.807, 23.7], [7.964, 9.098, 18.06], [6.044, 1.118, 22.173], [9.545, 7.807, 23.699], [4.12, 9.849, 17.848], [6.345, 6.128, 16.607], [4.293, 4.953, 21.692], [0.879, 8.069, 19.565], [7.795, 10.204, 21.688], [2.612, 5.583, 18.272], [4.293, 10.204, 21.69], [9.692, 5.401, 12.583], [2.543, 10.249, 23.648], [2.545, 1.118, 22.174], [0.796, 7.482, 21.884], [9.545, 1.119, 22.172], [6.045, 2.558, 23.698], [6.045, 4.999, 23.65], [9.712, 0.746, 16.191], [9.565, 7.709, 20.248], [7.795, 3.703, 23.274], [4.296, 2.231, 21.885], [1.442, 4.536, 17.052], [4.295, 7.48, 21.887], [7.793, 4.954, 21.69], [2.542, 4.998, 23.65], [7.739, 2.583, 19.473], [9.546, 6.368, 22.175], [7.668, 7.943, 19.69], [2.594, 4.087, 19.636], [5.975, 9.225, 19.584], [6.257, 10.302, 17.89], [2.334, 10.921, 18.447], [9.545, 4.997, 23.647], [0.988, 2.001, 18.227], [7.888, 7.614, 16.549], [6.046, 10.249, 23.647], [0.732, 3.002, 19.866], [9.956, 5.063, 17.397], [4.295, 3.703, 23.275], [5.762, 5.848, 14.84], [10.007, 3.357, 16.01], [1.337, 2.608, 16.37], [4.443, 0.922, 12.889], [9.145, 6.462, 13.948], [3.134, 2.763, 15.478], [8.647, 2.155, 16.328], [9.246, 6.162, 15.9], [5.555, 1.428, 16.36], [2.613, 1.53, 20.16], [3.828, 2.031, 18.052], [8.121, 3.63, 17.587], [9.09, 9.205, 13.006], [7.716, 2.161, 14.845], [0.665, 9.604, 16.046], [0.687, 9.534, 18.084], [6.536, 1.735, 13.245], [9.599, 8.684, 15.904], [0.739, 9.998, 14.206], [4.554, 2.904, 16.452], [6.301, 5.426, 18.432], [5.235, 8.199, 12.909], [4.262, 6.73, 15.203], [5.598, 4.021, 15.264]]}, "run_times": ["melt and quench of 2 cells with the learned potential PET-MAD, 64 runs (168 atoms): 2,163 to 6,279 s each on 4 vCPUs (AMD EPYC, Intel Xeon).", "r²SCAN relaxation, 128 runs (168 atoms): 108 to 1,215 s each on 16 vCPUs (AMD EPYC, Intel Xeon).", "HSE06 single point, 4 runs (168 atoms): 489 to 774 s each on 16 vCPUs (AMD EPYC)."]}